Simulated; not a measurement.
{"formula": "ScTaO4", "space_group": "P2/c", "property": "point defect", "of": {"defect": "Mg on Sc's site"}, "method": {"name": "DD-RSH-CAM supercell at one k-point, with the atoms relaxed from where r²SCAN left them after a search in PBEsol, and corrected for its size, with r²SCAN's changes of energy in a larger supercell of 240 atoms", "program": "VASP 6.6.1, with our DFT code for the band gap and the permittivities, and pydefect 0.10.1 for the correction", "known_error": "Four deep acceptors' levels were 0.4 to 1.2 eV deeper than measured; those tests had no larger supercell and no relaxation in the hybrid."}, "notes": ["Charges from +3 to −1 were calculated, in a supercell of 96 atoms whose images lie 11.2 Å apart. There, at one mean-value k-point, away from Γ, VASP relaxed 37 defect structures with PBEsol, and then, with r²SCAN, the best at each charge that the defect held. A relaxation stops, often at its first step in the second functional, once it is predicted to gain under 4 meV more in the first or 8 meV in the second, and that gain is counted. One that runs out of steps may have up to 50 meV left. The size correction (after Kumagai and Oba) uses a static permittivity of 19 to 28 by axis.", "VASP then relaxed the perfect cell and five of the defect's structures in DD-RSH-CAM, on the same lattice. The perfect cell's atoms moved by up to 0.02 Å, which gained 0.22 eV, and the defect's structures were given the same moves beforehand. The valence-band top is the perfect cell's highest level, moved by r²SCAN's step from its k-point to the true top. The gap of 7.08 eV is DD-RSH-CAM's by our DFT code on r²SCAN's structure, plus the 0.08 eV by which relaxing widened it at the cell's k-point. These values leave out spin–orbit coupling, which hardly changes the ground state's gap. DD-RSH-CAM's share of exact exchange falls from 100% at short range to 22% at long range, which is the inverse of the crystal's electronic permittivity, and is half way between at 0.3 Å. Where a band edge is made of d levels whose shell isn't full, DD-RSH-CAM's gap can be far too wide: by 1 to 3 eV in the monoxides from MnO to NiO (Liu et al., 2020, J. Phys.: Condens. Matter 32, 015502). In our tests it is 0.7 eV too wide in TiO₂, whose shell is empty, and in LiCoO₂, whose cobalt has no moment, it is 6.5 eV where HSE06 gives 4.2.", "This Mg has no valence electron left to give once the defect's charge is −1, so at +3 the further holes are on the host's atoms, some of which may have formed a new bond. Only the nearest neighbours are listed, so longer bonds may be left out.", "The remaining notes are on the crystal's structure and ground state.", "In a wide-gap oxide of Ti, V, Nb, Ta, Mo or W, the gap in r²SCAN is typically 0 to 15% below the measured edge of absorption, by our tests."], "caution": "Some of these results are doubtful; see the notes after them.", "values": {"host_band_gap_eV": 7.08, "stable_charges": null, "transition_levels": [{"charges": "+3/+2", "above_valence_band_eV": 1.22, "below_conduction_band_eV": 5.86}, {"charges": "+2/0", "above_valence_band_eV": null, "below_conduction_band_eV": null}, {"charges": "0/-1", "above_valence_band_eV": 1.84, "below_conduction_band_eV": 5.24}], "capture_of_a_carrier": {"charge_before": 0, "captures": "electron", "zero_phonon_line_eV": 5.24, "relaxation_energy_eV": 1.72, "mean_phonon_energy_meV": 54, "huang_rhys_factor": 31.8, "classical_barrier_to_nonradiative_capture_eV": 1.79, "emission_peak_if_radiative_eV": 3.51, "emission_width_at_300_K_eV": 0.81}}, "structure": {"cell": {"a": 4.806, "b": 5.69, "c": 5.111, "beta": 91.41}, "sites": [["Sc", "2e", 0, 0.177, 0.25], ["Ta", "2f", 0.5, 0.6777, 0.25], ["O", "4g", 0.2358, 0.1159, 0.5944], ["O", "4g", 0.2824, 0.3932, 0.0646]], "relaxed_in": "r²SCAN", "starting_structure": "a calculated one from the Materials Project"}, "ground_state": {"method": "r²SCAN", "program": "our DFT code", "energy_above_hull_meV_per_atom": 0, "magnetic_order": "none"}, "notes_on_the_results": {"notes": ["At a charge of +1 it was run only without spin, between two states that have spin. So a lower state there may have been missed, and the level that skips it isn't settled.", "With r²SCAN, VASP also relaxed the states that are stable or nearly so in a larger supercell, of 240 atoms whose images lie 15.4 Å apart, and corrected them likewise. That changed their energies by +0.20 eV at +3, +0.06 eV at +1, −0.01 eV at 0 and 0.00 eV at −1. DD-RSH-CAM wasn't run in that cell, and its energies at those charges are given the same changes.", "As the Fermi level rises through the gap, the defect's charge seems to go from +3 to +2, then 0, then −1. (+3/+2) lies 1.22 eV above the valence-band top and 5.86 eV below the conduction-band bottom. (+2/0) isn't settled, and came out 1.63 eV above the valence-band top and 5.44 eV below the conduction-band bottom. It takes more than one electron at once (negative U), and there the charge +1 lies 0.10 eV higher. (0/−1) lies 1.84 eV above the valence-band top and 5.24 eV below the conduction-band bottom.", "Counting from the valence-band top, the study from r²SCAN's energies, in HSE06's gap of 5.8 eV, has (+3/0) unsettled at 0.57 eV; (0/−1) at 1.03 eV. That puts (0/−1) 4.77 eV below HSE06's conduction-band bottom. That study's energy at a charge of 0 isn't plain r²SCAN's, whose self-interaction tends to spread a carrier. The trapped hole's energy is taken from its orbital, as calculated in the same structure without that carrier.", "At a charge of −1, it has 6 O at 2.10 to 2.17 Å, where Sc had 6 O at 2.09 to 2.18 Å. At a charge of 0, with one unpaired electron and 81% of the atoms' spin on one O, it has 6 O at 2.06 to 2.17 Å, where Sc had 6 O at 2.09 to 2.18 Å. At a charge of +2, with one unpaired electron and 83% of the atoms' spin on one O, it has 6 O at 1.98 to 2.22 Å, where Sc had 6 O at 2.09 to 2.18 Å, and lies 0.3 Å off the site, and 2 O atoms have moved 0.7 Å off their sites. At a charge of +3, it has 4 O at 1.93 to 2.07 Å, where Sc had 6 O at 2.09 to 2.18 Å (of which 2 O are now 2.53 to 2.80 Å away), and lies 0.4 Å off the site, and one O atom has moved 1.7 Å off its site.", "The defect's own relaxation in DD-RSH-CAM gained 0.20 eV at +3, 1.11 eV at +2, 0.04 eV at +1, 0.03 eV at 0 and 0.00 eV at −1. With self-interaction taken out, the study in r²SCAN traps a hole 1.03 eV from the valence-band top, at a charge of 0. Methods can differ by half an eV or more on such a carrier, even on one structure.", "At a charge of 0 the defect can capture an electron from the conduction-band bottom, which frees 5.24 eV. The atoms then move, by 3.3 amu^½ Å in mass-weighted distance, and give 1.72 eV to phonons, so the emission peaks at 3.51 eV. Of that relaxation, 0.35 eV is the correction for the cell's size, mostly for the ions' polarisation beyond it. The motion and its forces are only those within the cell. By the forces that set off that motion, the phonons' mean energy is 54 meV, and so the Huang–Rhys factor is 32. That makes the band 0.72 eV wide at half its height in the cold, and 0.81 eV at 300 K. The two states' parabolas cross 1.8 eV up, which is the classical barrier to capture without light. Any error in DD-RSH-CAM's gap passes into these energies. Stiff modes rule the phonons' mean energy, so the Huang–Rhys factor is a lower bound. This hybrid's light wasn't checked against measurement.", "The larger supercell lowers the level (+3/+2) by 0.20 eV, or 3% of the gap. That move may be false, since the charge +2 wasn't run there and got no change.", "The remaining notes are on the crystal's structure and ground state.", "Learned potentials relaxed some other structures of this formula and put them higher, and DFT didn't calculate them, so one may still be lower."]}, "run_times": {"this_property": ["Our DFT code, r²SCAN DFPT permittivity and Born charges with their ground state (12 atoms, 72 k-points, further k-points of its own for the field's response): 8 s on 16 vCPUs (AMD EPYC).", "Our DFT code, RPA@r²SCAN dielectric matrix at one q-point with its ground state (12 atoms, 4 k-points, 1,254 empty bands, 150 eV screening cutoff): 13 s on 16 vCPUs (AMD EPYC).", "Our DFT code, DD-RSH-CAM single point (12 atoms, 40 k-points): 27 s on 16 vCPUs (AMD EPYC).", "Our DFT code, DD-RSH-CAM's screened stand-in single point with band energies (12 atoms, 40 k-points, bands at 13 k-points): 79 s on 16 vCPUs (AMD EPYC).", "Our DFT code, r²SCAN single point (12 atoms, 72 k-points): 14 s on 4 vCPUs (AMD EPYC 7R43).", "Our DFT code, HSE06 single point with band energies (12 atoms, 40 k-points, bands at 13 k-points): 68 s on 16 vCPUs (AMD EPYC).", "Our DFT code, r²SCAN single point with band energies (12 atoms, 144 k-points, bands at 4 k-points): 10 s on 4 vCPUs (AMD EPYC).", "Our DFT code, r²SCAN DFPT Γ-point phonons, permittivity and Born charges with their ground state (12 atoms, 72 k-points, further k-points of its own for the field's response): 18 s on 16 vCPUs (AMD EPYC).", "pydefect, finite-size charge corrections, 54 runs: 2 to 4 s each on 4 vCPUs, summing to 2.0 min.", "Its runs, timed or not, include those on the perfect crystal, and the semilocal search for the defect's structures."]}}